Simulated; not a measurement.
{"formula": "CuInBi", "space_group": "F-43m", "property": "orbital make-up of the electronic states", "method": {"name": "r²SCAN, with Löwdin's projections of the states", "program": "our DFT code", "known_error": "In our tests on 61 crystals, our DFT code and VASP agreed within 0.05 eV on a centre and 1 point on a share nine times in ten, but another choice of orbitals often changes a share by 10 to 60% of itself, and typically moves a centre by 0.1 eV, or by 0.3 for an early metal's d and 0.7 for a metal's p."}, "notes": ["Our DFT code projects the states on free atoms' orbitals, made orthogonal by Löwdin's method, and our own script averages over energy, so counts and shares are approximate.", "A shell's centre is the mean energy of the middle 80% of its filled states, over all its element's atoms, and its marks are the means around their 10% and 90% points. Its count includes its share of the bonds, so a formally empty shell has one too.", "Energies are from the Fermi level, and states are counted down to −12 eV, or −17 for In 5s, In 5p, Bi 6s and Bi 6p. A shell may have gaps between its marks, so its centre is a mean and needn't be a level. Weight in a distant band can pull a mark far out, and the centre too.", "Densities of states are of both spins, and are converged to about 5%, except beside narrow peaks and in dips. Those at the Fermi level are averaged over about 0.1 eV, so beside a steep edge they take in its tail.", "The rest of the states lies in shells that aren't named, such as most elements' outer s, or in no orbital, as between the atoms. Most metals' empty p shells aren't projected on, so their neighbours' counts and shares take in part of that weight.", "These states are calculated without spin–orbit coupling, which would split Bi 6p and In 5p."], "structure": {"cell": {"a": 6.572}, "sites": [["Cu", "4a", 0, 0, 0], ["In", "4c", 0.25, 0.25, 0.25], ["Bi", "4d", 0.75, 0.75, 0.75]], "relaxed_in": "r²SCAN", "starting_structure": "a calculated one from the Alexandria database"}, "values": {"filled_shells": {"Cu 3d": {"electrons_per_atom": 9.7, "centre_eV": -3.38, "lower_mark_eV": -4.0, "upper_mark_eV": -2.6}, "In 5s": {"electrons_per_atom": 1.4, "centre_eV": -5.21, "lower_mark_eV": -8.0, "upper_mark_eV": -0.9}, "In 5p": {"electrons_per_atom": 1.9, "centre_eV": null, "lower_mark_eV": null, "upper_mark_eV": -0.7}, "Bi 6s": {"electrons_per_atom": 1.8, "centre_eV": -11.07, "lower_mark_eV": -12.3, "upper_mark_eV": -4.2}, "Bi 6p": {"electrons_per_atom": 3.3, "centre_eV": -3.42, "lower_mark_eV": -6.7, "upper_mark_eV": -0.8}}, "states_at_the_fermi_level_per_eV_per_atom": 0.43, "mean_states_per_eV_per_atom_in_ranges_from_the_fermi_level": {"−1.5 to 0 eV": 0.4, "−0.3 to 0 eV": 0.39, "0 to 0.3 eV": 0.54, "0 to 1.5 eV": 0.35}, "shares_at_the_fermi_level_percent": {"Bi 6p": 33, "In 5p": 27, "In 5s": 17, "Cu 3d": 9, "Bi 6s": 6, "the rest": 8}, "states_at_the_fermi_level_per_eV_per_atom_of_its_element": {"Cu 3d": 0.12, "In 5s": 0.21, "In 5p": 0.35, "Bi 6s": 0.078, "Bi 6p": 0.43}}, "ground_state": {"method": "r²SCAN", "program": "our DFT code", "energy_above_hull_meV_per_atom": 141, "magnetic_order": "none"}, "notes_on_the_results": {"notes": ["Part of In 5p lies far down, among the s bands, which pull its lower mark down to −11.2 eV, and can pull its centre too, which comes out at −3.84 eV, so neither is given as a value.", "Within 1.5 eV of the Fermi level the density of states, per eV and atom and averaged over about 0.1 eV, is highest (0.56) at +0.30 eV. Within 1.5 eV of the Fermi level it is lowest (0.073) at +0.85 eV."]}, "run_times": {"this_property": ["Our DFT code, r²SCAN single point with density of states (3 atoms, 9×9×9 k-mesh, 17×17×17 k-mesh for the density of states): 14 s on 4 vCPUs (AMD EPYC)."]}}